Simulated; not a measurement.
{"material": "amorphous SiO₂/largely crystalline HfO₂ with an oxide layer of Ti, at 10.9×10¹⁴ cations/cm²", "family": "thinner and thicker dipole layers between amorphous silica and largely crystalline hafnia", "design": {"dopant": "Ti", "codopant": null, "share": 50, "cations": 12}, "added_cations_1e14_per_cm2": {"Ti": 10.88}, "method": "Learned potentials made this structure. NEP89 quenched the two films, and PET-MAD relaxed them, and then, with every mass set to 25 u, melted the middle of the stack at 5000 K, held it at 3200 K for 4.5 ps, cooled it to 1400 K in 9 ps and then to 100 K, and relaxed it. r²SCAN at 500 eV (PAW, Γ point, dipole correction) then relaxed it for up to 12 steps, towards 0.12 eV/Å. Atoms tagged 0 stayed where the potentials put them, and those tagged 2 moved as one body. The undoped stacks' and crystalline oxides' values were calculated beforehand in the DFT code, with the same PAW files. A threshold shift is the vacuum step of a blank, which is the same stack with a layer of HfO₂, less this stack's. The blank's layer has as many cations as this one. What HSE06 adds to the blank is taken from a blank with eight. No cell was tested for whether bonds still join the silica to the hafnia.", "check_against_measurements": "At this dose the method failed its check. With La, Al and Y, mean shifts from the blank were 0.37 V off, where predicting no shift gives 0.29, though the three came out in the measured order. From the stack with no layer, which wasn't the check's zero, they were 0.20 V off. The measured values were interpolated or scaled from other doses, and the other elements and quantities are unchecked at this one. Measured with Ti alone, in other stacks: about +0.25 V for 1 nm of its oxide (Maeng et al., Applied Physics Letters 96, 082905, 2010).", "limits": "There is no silicon channel, gate metal or fixed charge, and the layer was put at the interface by hand. The potentials have no explicit long-range electrostatics. PET-MAD's energies favour large dipoles more than r²SCAN's do, so it probably exaggerates differences between layers. The slab's free faces can set its gap. The melt's height is fixed by an assumed volume for each oxide, which the added thickness mostly repeats.", "note": "This is one small glass. Its step scatters from glass to glass by 0.6 to 1.2 V, depending on the layer, so only the mean of many is a prediction. A state's shares are as the DFT code divides it among the atoms, and another division would give other shares.", "zero_of_the_shifts": "The blank only adds HfO₂ to HfO₂, which should shift nothing, yet its vacuum step lies 0.41 ± 0.05 V from that of the stack with no layer, for an unknown cause. So the zero of these shifts is unsure by about that much, and those from the blank were mostly more negative than the measured ones. This layer's mean shift is negative from the blank and positive from the stack with no layer, so the calculation doesn't show which way it moves a threshold.", "threshold_shift_of_all_cells_V": {"mean": -0.198, "standard_error": 0.073, "cells": 126, "mean_from_the_stack_with_no_layer": 0.211}, "r2SCAN": {"vacuum_step_hafnia_less_silica_eV": -1.568, "slab_gap_eV": 2.781, "highest_filled_state_shares": {"O": 0.95, "Si": 0.03, "Hf": 0.0, "Ti": 0.02}, "lowest_empty_state_shares": {"O": 0.23, "Si": 0.01, "Hf": 0.02, "Ti": 0.75}, "threshold_shift_V": 0.17, "largest_force_left_eV_per_angstrom": 0.091, "dopants": {"Ti": {"effective_coordination_number": 4.21, "oxygen_bond_angstrom": 1.867, "share_of_its_oxygens_on_Si": 0.24, "share_of_its_oxygens_on_Hf": 0.6}}, "Si_O_Si_bridges": 42, "oxygens_on_one_Si": 12, "O_O_bonds": 0}, "structure_from_the_learned_potentials": {"cell_angstrom": [10.5, 10.5, 30.0], "elements": "O Si O O O Si Si Si Si O O Si O O Si O O Si O O O Si O O O O O Si Si Si O O O O O Si O Si O Si O O O Si Si O O O Si Si O O Si O Si O O O O O O Si O O Si O O O O O O Si Hf O O Hf O Hf O Hf O O Hf O Hf O O O O O Hf Hf Hf O O Hf O O O Hf O Hf O Hf O O O O Hf Hf Hf Hf O Hf O O O Hf O O O O O Hf O Hf O O O O Hf O O O O Hf O O O O O Hf O O O O Ti Ti Ti Ti Ti O Ti O O O Ti O O Ti O Ti O Ti O Ti O O O O O O O O O O O O O Ti", "tags": "000101101000011110101101111000110100010111000001100111101000011001010111222211211122221111112221221122221111221112222112212122111112211121222211111111111111111111111111111111111111", "positions_angstrom": [[9.705, 2.914, 5.213], [5.353, 4.503, 6.624], [2.316, 9.972, 5.738], [6.318, 3.644, 10.555], [0.91, 6.389, 7.554], [8.453, 3.801, 13.972], [5.462, 9.249, 13.752], [0.956, 6.766, 5.954], [2.861, 7.336, 11.317], [6.154, 0.969, 7.82], [7.594, 1.298, 5.651], [10.492, 2.656, 8.364], [0.578, 3.699, 7.268], [6.992, 8.49, 10.318], [6.02, 2.098, 10.893], [1.835, 7.33, 10.024], [0.968, 9.763, 10.478], [9.18, 1.547, 5.99], [5.035, 9.772, 9.701], [6.654, 5.392, 6.245], [0.649, 4.149, 11.731], [2.462, 8.374, 14.064], [1.204, 1.643, 8.741], [1.884, 6.938, 14.51], [6.339, 7.873, 16.56], [7.341, 1.168, 10.785], [8.596, 3.844, 12.311], [7.882, 5.614, 7.25], [3.874, 9.891, 6.274], [2.011, 6.292, 8.739], [9.754, 4.643, 14.442], [6.648, 6.125, 10.015], [5.508, 2.968, 6.107], [4.415, 7.588, 10.961], [10.183, 0.298, 5.64], [0.75, 9.684, 6.203], [4.953, 0.424, 5.572], [7.744, 7.274, 9.567], [9.308, 1.839, 7.588], [2.113, 4.524, 11.13], [9.458, 0.322, 9.472], [5.484, 2.025, 12.409], [0.666, 5.363, 5.131], [6.073, 1.426, 6.254], [3.725, 6.947, 6.437], [9.153, 5.271, 6.406], [5.13, 4.514, 8.245], [2.07, 4.846, 9.512], [9.82, 3.298, 11.344], [10.303, 4.247, 5.947], [4.221, 5.457, 5.979], [9.823, 3.352, 9.7], [0.564, 0.104, 9.163], [9.015, 9.721, 11.791], [6.349, 4.681, 9.354], [3.804, 10.355, 7.839], [9.814, 1.708, 11.691], [2.442, 7.147, 5.501], [4.506, 8.368, 6.2], [0.769, 9.697, 7.837], [0.193, 8.203, 5.738], [5.494, 8.803, 10.833], [6.364, 7.866, 13.698], [7.91, 7.113, 7.901], [4.909, 0.551, 8.788], [2.325, 8.405, 12.411], [7.689, 4.542, 8.471], [4.806, 1.753, 9.849], [3.37, 6.848, 8.033], [1.61, 9.551, 14.817], [9.266, 7.403, 10.132], [8.859, 0.602, 10.95], [0.976, 6.576, 24.43], [0.967, 2.574, 22.862], [0.976, 5.099, 23.046], [4.474, 1.322, 24.442], [2.697, 3.768, 17.512], [0.956, 7.69, 20.714], [2.725, 5.425, 24.862], [8.624, 8.526, 16.739], [7.326, 1.39, 19.332], [1.132, 6.548, 18.713], [6.223, 3.985, 23.336], [6.226, 0.174, 24.869], [0.972, 1.319, 24.442], [7.972, 10.352, 23.048], [2.809, 9.037, 21.218], [3.251, 1.014, 16.612], [9.743, 3.676, 21.3], [8.79, 9.654, 14.955], [2.671, 5.016, 19.423], [4.466, 2.47, 20.817], [7.974, 6.575, 24.433], [4.47, 7.823, 22.855], [0.974, 10.354, 23.041], [8.06, 2.732, 20.724], [2.722, 2.616, 24.817], [7.969, 2.575, 22.857], [1.477, 1.482, 18.865], [10.404, 6.522, 14.51], [6.226, 7.865, 24.81], [7.973, 1.324, 24.441], [4.475, 10.35, 23.054], [2.724, 3.983, 23.341], [4.577, 9.282, 19.324], [4.417, 1.276, 19.068], [2.693, 1.253, 21.111], [8.176, 2.32, 14.578], [6.223, 9.237, 23.338], [9.723, 9.24, 23.327], [9.103, 0.46, 18.68], [0.609, 3.03, 17.397], [7.983, 4.387, 19.338], [4.474, 6.57, 24.437], [2.717, 7.868, 24.808], [9.716, 2.619, 24.818], [7.969, 7.825, 22.848], [0.896, 2.454, 20.712], [7.076, 4.721, 14.554], [9.725, 5.43, 24.86], [4.473, 5.099, 23.047], [6.214, 3.692, 21.139], [9.724, 7.87, 24.798], [4.477, 7.72, 20.667], [4.47, 2.571, 22.857], [2.722, 9.236, 23.333], [9.793, 6.453, 20.583], [7.745, 0.001, 17.012], [9.692, 1.304, 20.477], [7.754, 9.377, 19.345], [2.8, 10.471, 19.617], [9.725, 0.175, 24.858], [6.224, 5.424, 24.861], [9.784, 8.916, 21.186], [1.484, 9.001, 19.163], [8.133, 7.813, 20.581], [2.719, 0.173, 24.861], [2.732, 3.786, 21.113], [7.973, 5.102, 23.045], [0.976, 7.824, 22.844], [6.221, 2.616, 24.812], [9.722, 3.987, 23.341], [5.455, 2.789, 16.692], [3.055, 7.86, 17.001], [6.041, 5.31, 17.466], [2.701, 6.496, 20.851], [6.15, 10.411, 19.852], [6.169, 5.011, 19.271], [3.913, 2.641, 13.008], [3.943, 2.389, 17.58], [2.083, 0.804, 15.195], [10.222, 7.432, 12.778], [5.548, 4.246, 15.618], [6.221, 8.908, 21.219], [6.13, 10.431, 14.611], [4.256, 6.468, 18.878], [6.705, 6.768, 15.014], [4.342, 3.722, 14.408], [9.45, 2.119, 17.752], [1.287, 8.011, 17.548], [2.704, 5.829, 11.894], [4.735, 7.021, 17.11], [2.904, 1.334, 13.685], [9.564, 5.516, 18.81], [0.83, 4.026, 19.36], [10.241, 8.473, 11.292], [10.092, 4.782, 17.263], [3.102, 3.33, 11.546], [8.594, 7.021, 18.418], [4.029, 8.765, 14.346], [4.532, 3.893, 19.266], [0.877, 2.001, 15.677], [8.453, 6.978, 15.25], [6.348, 6.519, 20.347], [5.822, 0.974, 21.228], [4.86, 6.054, 15.505], [5.419, 9.659, 12.201], [10.117, 9.472, 17.703], [0.024, 7.526, 16.315], [7.765, 0.532, 15.247]]}, "structure_after_r2SCAN": {"cell_angstrom": [10.5, 10.5, 30.0], "elements": "O Si O O O Si Si Si Si O O Si O O Si O O Si O O O Si O O O O O Si Si Si O O O O O Si O Si O Si O O O Si Si O O O Si Si O O Si O Si O O O O O O Si O O Si O O O O O O Si Hf O O Hf O Hf O Hf O O Hf O Hf O O O O O Hf Hf Hf O O Hf O O O Hf O Hf O Hf O O O O Hf Hf Hf Hf O Hf O O O Hf O O O O O Hf O Hf O O O O Hf O O O O Hf O O O O O Hf O O O O Ti Ti Ti Ti Ti O Ti O O O Ti O O Ti O Ti O Ti O Ti O O O O O O O O O O O O O Ti", "tags": "000101101000011110101101111000110100010111000001100111101000011001010111222211211122221111112221221122221111221112222112212122111112211121222211111111111111111111111111111111111111", "positions_angstrom": [[9.705, 2.914, 5.213], [5.353, 4.503, 6.624], [2.316, 9.972, 5.738], [6.362, 3.648, 10.542], [0.91, 6.389, 7.554], [8.73, 3.789, 13.932], [5.785, 9.213, 13.695], [0.956, 6.766, 5.954], [2.95, 7.341, 11.296], [6.154, 0.969, 7.82], [7.594, 1.298, 5.651], [10.492, 2.656, 8.364], [0.578, 3.699, 7.268], [7.034, 8.526, 10.198], [6.09, 2.1, 10.861], [1.876, 7.338, 10.032], [0.994, 9.747, 10.478], [9.18, 1.547, 5.99], [4.995, 9.782, 9.718], [6.654, 5.392, 6.245], [0.799, 4.03, 11.694], [2.807, 8.345, 14.064], [1.204, 1.643, 8.741], [2.235, 6.893, 14.477], [6.748, 7.891, 16.457], [7.393, 1.159, 10.717], [8.748, 3.86, 12.279], [7.882, 5.614, 7.25], [3.874, 9.891, 6.274], [2.011, 6.292, 8.739], [10.055, 4.607, 14.364], [6.679, 6.124, 10.03], [5.508, 2.968, 6.107], [4.504, 7.548, 10.895], [10.183, 0.298, 5.64], [0.75, 9.684, 6.203], [4.953, 0.424, 5.572], [7.78, 7.258, 9.556], [9.308, 1.839, 7.588], [2.237, 4.499, 11.112], [9.48, 0.271, 9.446], [5.672, 2.056, 12.417], [0.666, 5.363, 5.131], [6.073, 1.426, 6.254], [3.725, 6.947, 6.437], [9.153, 5.271, 6.406], [5.13, 4.514, 8.245], [2.126, 4.844, 9.502], [9.925, 3.263, 11.307], [10.303, 4.247, 5.947], [4.221, 5.457, 5.979], [9.847, 3.375, 9.681], [0.59, 0.096, 9.16], [9.027, 9.7, 11.782], [6.354, 4.692, 9.351], [3.804, 10.355, 7.839], [9.872, 1.672, 11.632], [2.442, 7.147, 5.501], [4.506, 8.368, 6.2], [0.769, 9.697, 7.837], [0.193, 8.203, 5.738], [5.554, 8.787, 10.781], [6.726, 7.856, 13.6], [7.91, 7.113, 7.901], [4.909, 0.551, 8.788], [2.597, 8.439, 12.431], [7.689, 4.542, 8.471], [4.842, 1.748, 9.865], [3.37, 6.848, 8.033], [1.989, 9.494, 14.909], [9.287, 7.344, 10.166], [8.891, 0.572, 10.921], [1.494, 6.599, 24.303], [1.486, 2.597, 22.735], [1.494, 5.122, 22.919], [4.992, 1.345, 24.315], [3.235, 3.791, 17.386], [1.462, 7.731, 20.573], [3.244, 5.448, 24.735], [9.038, 8.535, 16.623], [7.843, 1.44, 19.18], [1.583, 6.602, 18.604], [6.741, 4.008, 23.209], [6.744, 0.197, 24.741], [1.49, 1.342, 24.314], [8.49, 10.376, 22.92], [3.312, 9.06, 21.079], [3.747, 0.908, 16.609], [10.256, 3.691, 21.167], [9.179, 9.632, 14.845], [3.174, 5.042, 19.323], [4.985, 2.488, 20.705], [8.492, 6.598, 24.305], [4.988, 7.846, 22.727], [1.492, 10.377, 22.913], [8.572, 2.747, 20.604], [3.241, 2.639, 24.689], [8.487, 2.598, 22.729], [2.035, 1.548, 18.748], [10.755, 6.476, 14.452], [6.744, 7.888, 24.683], [8.491, 1.347, 24.313], [4.993, 10.373, 22.926], [3.242, 4.007, 23.213], [5.094, 9.289, 19.2], [4.971, 1.279, 18.987], [3.224, 1.264, 20.988], [8.514, 2.298, 14.518], [6.742, 9.26, 23.211], [10.241, 9.263, 23.199], [9.588, 0.497, 18.532], [1.129, 3.085, 17.269], [8.489, 4.398, 19.206], [4.992, 6.593, 24.31], [3.236, 7.891, 24.68], [10.234, 2.643, 24.691], [8.488, 7.848, 22.72], [1.419, 2.482, 20.586], [7.373, 4.7, 14.505], [10.243, 5.453, 24.733], [4.991, 5.122, 22.92], [6.734, 3.733, 21.011], [10.242, 7.894, 24.67], [4.976, 7.746, 20.547], [4.988, 2.594, 22.73], [3.24, 9.259, 23.205], [10.282, 6.483, 20.455], [8.162, -0.007, 16.908], [10.214, 1.34, 20.308], [8.253, 9.416, 19.238], [3.32, 10.489, 19.482], [10.243, 0.199, 24.731], [6.742, 5.447, 24.733], [10.295, 8.943, 21.047], [1.973, 9.051, 19.022], [8.633, 7.843, 20.465], [3.237, 0.196, 24.734], [3.245, 3.804, 20.995], [8.491, 5.126, 22.918], [1.494, 7.848, 22.716], [6.739, 2.639, 24.684], [10.24, 4.01, 23.214], [5.9, 2.756, 16.587], [3.481, 7.861, 16.918], [6.461, 5.296, 17.352], [3.182, 6.517, 20.743], [6.667, 10.452, 19.736], [6.68, 5.015, 19.166], [4.113, 2.667, 13.022], [4.414, 2.357, 17.498], [2.564, 0.742, 15.196], [10.494, 7.445, 12.754], [5.853, 4.262, 15.57], [6.725, 8.933, 21.095], [6.492, 10.389, 14.532], [4.731, 6.488, 18.794], [7.073, 6.762, 14.925], [4.564, 3.734, 14.431], [10.002, 2.103, 17.548], [1.7, 8.056, 17.408], [2.759, 5.834, 11.871], [5.157, 7.055, 17.033], [3.323, 1.184, 13.636], [10.057, 5.567, 18.692], [1.345, 4.057, 19.233], [10.27, 8.466, 11.271], [10.616, 4.839, 17.14], [3.277, 3.354, 11.559], [9.031, 7.041, 18.323], [4.383, 8.709, 14.342], [5.03, 3.909, 19.17], [1.462, 2.07, 15.566], [8.824, 6.94, 15.182], [6.844, 6.538, 20.223], [6.411, 1.027, 21.125], [5.234, 6.092, 15.434], [5.599, 9.619, 12.161], [10.562, 9.476, 17.573], [0.397, 7.519, 16.222], [8.133, 0.503, 15.146]]}, "run_times": ["melt and quench of 2 cells with the learned potential PET-MAD, 64 runs (180 atoms): 2,387 to 5,662 s each on 4 vCPUs (AMD EPYC, Intel Xeon).", "r²SCAN relaxation, 128 runs (180 atoms): 97 to 650 s each on 16 vCPUs (AMD EPYC, Intel Xeon).", "HSE06 single point, 4 runs (180 atoms): 464 to 600 s each on 16 vCPUs (AMD EPYC)."]}